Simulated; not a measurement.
{"formula": "CsZn2(BO3)Cl2", "space_group": "R32", "property": "phonon spectrum", "method": {"name": "harmonic phonons by finite displacements in r²SCAN", "program": "The DFT code for the forces and phonopy 4.13 for the interpolation, with our own scripts for the force constants and sums", "known_error": "In our tests of r²SCAN on insulators without moments, the highest optical frequency at Γ, without any longitudinal shift, was typically 1.3% from the measured one (91 crystals) and the entropy at 298 K 1.2% (62), with nine in ten within about 6 and 4%, but one soft polar mode was 30% too low."}, "notes": ["The force constants are from frozen waves at 4 distinct wavevectors, on a superlattice that is at least 9 Å across.", "The LO–TO splitting is from Born charges and ε∞ found by perturbation theory with r²SCAN.", "The optical frequencies at Γ are without the shift of the longitudinal modes.", "On a superlattice under 10 Å across the displacements may be off by 5% or more, since it has few of the long waves on which they rest.", "The sums over the modes are given whether or not the crystal survives to each temperature, and leave out anharmonicity and thermal expansion.", "An instability between the calculated wavevectors could be missed, as could a weak one to a uniform strain.", "The Debye temperature is that of a Debye spectrum with the same mean frequency, and can lie far from the usual one, which rests on the sound waves.", "The dispersion's lines are in the reciprocal axes of the conventional cell, and run from Γ up to the wave that doubles the primitive cell. A point with * is interpolated, which is least sure for the lowest branches, and can make a real mode imaginary. At ζ = 0 the longitudinal modes have their shift for that direction. On a superlattice under 10 Å across, a low mode with * can be off by half or more, as one was in our test of HfVGe. Here the interpolation may well make the lowest modes too soft.", "Wavevectors q are in the reciprocal axes of the conventional cell.", "The remaining notes are on the crystal's structure and ground state.", "The gap in r²SCAN is typically 20 to 30% too narrow, by our tests."], "caution": "Some of these results are doubtful; see the notes after them.", "values": {"has_imaginary_modes": false, "highest_frequency_cm-1": 1330, "optical_frequencies_at_gamma_cm-1": [35, 35, 69, 89, 89, 102, 102, 137, 167, 167, 198, 218, 218, 276, 308, 388, 388, 491, 690, 690, 713, 967, 1256, 1256], "highest_longitudinal_frequency_at_gamma_cm-1": 1313, "frequencies_at_zone_boundary_cm-1": {"q = (0, 1/2, 1)": [13, 27, 58, 69, 82, 84, 105, 108, 110, 114, 138, 150, 168, 203, 225, 242, 279, 282, 417, 419, 462, 673, 693, 708, 970, 1282, 1329], "q = (1/2, 0, 1/2)": [18, 28, 48, 74, 84, 96, 96, 108, 108, 114, 139, 150, 168, 203, 225, 242, 280, 280, 417, 419, 462, 673, 693, 708, 970, 1282, 1330], "q = (0, 0, 3/2)": [20, 20, 28, 28, 47, 61, 89, 89, 102, 102, 140, 167, 167, 212, 218, 218, 309, 309, 388, 388, 496, 690, 690, 722, 967, 1256, 1256]}, "dispersion_cm-1": {"(ζ, 0, 0)": {"ζ = 0": [0, 0, 0, 35, 35, 69, 89, 89, 102, 114, 137, 167, 175, 198, 218, 221, 276, 308, 388, 424, 491, 690, 694, 713, 967, 1256, 1313], "ζ = 3/4*": [25, 26, 42, 67, 81, 84, 89, 103, 108, 110, 156, 164, 165, 176, 218, 230, 284, 293, 401, 422, 477, 682, 691, 711, 967, 1269, 1316], "ζ = 3/2": [13, 27, 58, 69, 82, 84, 105, 108, 110, 114, 138, 150, 168, 203, 225, 242, 279, 282, 417, 419, 462, 673, 693, 708, 970, 1282, 1329]}, "(ζ, ζ, 0)": {"ζ = 0": [0, 0, 0, 35, 35, 69, 89, 89, 102, 114, 137, 167, 175, 198, 218, 221, 276, 308, 388, 424, 491, 690, 694, 713, 967, 1256, 1313], "ζ = 1/3*": [13, 45, 49, 77, 78, 86, 96, 103, 107, 107, 143, 158, 158, 221, 221, 245, 278, 278, 419, 419, 457, 681, 681, 707, 972, 1308, 1308], "ζ = 1/2": [13, 27, 58, 69, 82, 84, 105, 108, 110, 114, 138, 150, 168, 203, 225, 242, 279, 282, 417, 419, 462, 673, 693, 708, 970, 1282, 1329]}, "(0, 0, ζ)": {"ζ = 0": [0, 0, 0, 35, 35, 82, 89, 89, 102, 102, 137, 167, 167, 212, 218, 218, 308, 310, 388, 388, 496, 690, 690, 722, 967, 1256, 1256], "ζ = 3/4*": [11, 14, 27, 29, 36, 74, 85, 96, 96, 104, 139, 167, 167, 212, 218, 218, 308, 310, 388, 388, 496, 690, 690, 722, 967, 1256, 1256], "ζ = 3/2": [20, 20, 28, 28, 47, 61, 89, 89, 102, 102, 140, 167, 167, 212, 218, 218, 309, 309, 388, 388, 496, 690, 690, 722, 967, 1256, 1256]}}, "density_of_states": {"bin_width_cm-1": 100, "percent_of_modes": [26, 24, 16, 1, 10, 0, 7, 4, 0, 4, 0, 0, 4, 4]}, "mean_frequency_cm-1": 347, "mean_frequency_by_element_cm-1": {"Cs": 52, "Zn": 184, "B": 901, "O": 509, "Cl": 139}, "debye_temperature_of_the_mean_frequency_K": 666, "widest_gap_cm-1": 284, "branch_groups": [{"branches": 10, "range_cm-1": [0, 122], "kinetic_energy_percent": {"Cl": 42, "Cs": 30, "Zn": 20}}, {"branches": 6, "range_cm-1": [137, 245], "kinetic_energy_percent": {"Zn": 49, "O": 41}}, {"branches": 2, "range_cm-1": [276, 310], "kinetic_energy_percent": {"Cl": 69, "Zn": 29}}, {"branches": 2, "range_cm-1": [388, 426], "kinetic_energy_percent": {"O": 66, "Zn": 17, "B": 16}}, {"branches": 1, "range_cm-1": [457, 496], "kinetic_energy_percent": {"O": 79, "B": 11}}, {"branches": 2, "range_cm-1": [673, 694], "kinetic_energy_percent": {"O": 92}}, {"branches": 1, "range_cm-1": [707, 722], "kinetic_energy_percent": {"B": 72, "O": 28}}, {"branches": 1, "range_cm-1": [966, 972], "kinetic_energy_percent": {"O": 99}}, {"branches": 2, "range_cm-1": [1256, 1330], "kinetic_energy_percent": {"B": 73, "O": 27}}], "zero_point_energy_meV_per_atom": 64.6, "vibrational_free_energy_meV_per_atom": {"50 K": 64, "100 K": 59, "200 K": 41, "298 K": 14, "600 K": -103, "1000 K": -313}, "vibrational_entropy_J_per_K_mol_atoms": {"50 K": 5.4, "100 K": 12.1, "200 K": 22.2, "298 K": 29.4, "600 K": 44.2, "1000 K": 56.2}, "isochoric_heat_capacity_J_per_K_mol_atoms": {"50 K": 7.2, "100 K": 12.2, "200 K": 16.9, "298 K": 19.3, "600 K": 22.7, "1000 K": 24.0}, "isochoric_specific_heat_at_298_K_J_per_g_K": 0.442, "mean_on_site_force_constant_N_per_m": {"Cs": 29, "Zn": 179, "B": 628, "O": 351, "Cl": 56}}, "structure": {"cell": {"a": 4.992, "c": 28.923}, "sites": [["Cs", "3a", 0, 0, 0], ["Zn", "6c", 0, 0, 0.1905], ["B", "3b", 0, 0, 0.5], ["O", "9e", 0.2755, 0, 0.5], ["Cl", "6c", 0, 0, 0.2687]], "relaxed_in": "r²SCAN", "starting_structure": "a calculated one from the Open Quantum Materials Database"}, "ground_state": {"method": "r²SCAN", "program": "dft", "energy_above_hull_meV_per_atom": 11, "magnetic_order": "none"}, "notes_on_the_results": {"notes": ["The zone's boundary is listed only where a wave doubles the cell. The softest mode there has 68% of its kinetic energy on Cs and 24% on Cl. Cs moves furthest.", "Every element moves unusually far, at least in one direction, so the interpolation may have made a sound branch too soft. So the displacements are unsettled and may be far off, and the sums at 50 to 200 K are less sure than the rest."]}, "run_times": {"this_property": ["r²SCAN single point, 13 runs (9 atoms, 128 k-points): 12 to 27 s each on 4 vCPUs (AMD EPYC), summing to 4.8 min.", "r²SCAN single point, 34 runs (18 atoms, 64 k-points): 11 to 17 s each on 16 vCPUs (AMD EPYC), summing to 7.9 min.", "r²SCAN DFPT permittivity and Born charges with their ground state (9 atoms, 49 k-points, further k-points of its own for the field's response): 26 s on 4 vCPUs (AMD EPYC).", "phonopy, phonon spectrum and thermal properties from given force constants (9 atoms): 2 s on 4 vCPUs (AMD EPYC).", "phonopy, phonon density of states from given force constants (9 atoms): 2 s on 4 vCPUs (AMD EPYC).", "phonopy, phonon dispersion from given force constants (9 atoms): 2 s on 4 vCPUs (AMD EPYC).", "Together these used 2.5 vCPU-hours."]}}